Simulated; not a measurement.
{"formula": "Li2SrPuCl8", "space_group": "P2/m", "property": "relaxed structure and formation energy", "method": {"name": "r²SCAN+rVV10", "program": "dft", "known_error": "On compounds of Pa to Cm in our tests, with or without rVV10, it missed over 50 measured formation enthalpies by 0.07 to 0.08 eV per atom and 147 volumes by 2.2% on average."}, "notes": ["A learned potential took the relaxation's first steps, and DFT finished it. No distortion of lower symmetry was looked for, except any that an order of spins or orbitals brings, so the crystal may be unstable against one.", "The values with spin–orbit coupling rest on a further run, with no atom moved and the spins started along c. All the others leave it out. With Pa to Cm we haven't tested the coupling's effect on the formation energy against measurement, and it can differ much between functionals and between programs.", "The hull is built from a list of measured and predicted phases of these elements, in the same method. Most of those were relaxed by a learned potential and then loosely by DFT, which in a few left the potential's cell as it was.", "In our tests the cohesive energies of Th to Cm missed by up to 1 eV per atom.", "The density takes Pu's mass number as 244.", "A label such as Cl1 counts that element's sites, in the structure's order.", "Our list of phases has no other structure of this formula, so none was compared.", "A partly filled 5f shell has several states in r²SCAN, and a calculation can end in one that is up to 0.1 eV per atom above the lowest, with another gap and another ranking of the magnetic orders.", "The moments on plutonium are the spins alone, without the orbital moment, which opposes the spin and is usually as large or larger. The real moments on plutonium, and their order, may be quite different, or they may vanish.", "Plutonium has no stable isotope, so this crystal is radioactive.", "With spin–orbit coupling a gap in r²SCAN+rVV10 is usually too narrow, so it needn't be nearer the real one than the gap without.", "r²SCAN+rVV10 can choose the wrong magnetic order, or give one to a crystal that really has none."], "caution": "Some of these results are doubtful; see the notes after them.", "structure": {"cell": {"a": 6.028, "b": 8.603, "c": 6.11, "beta": 94.04}, "sites": [["Li", "2i", 0, 0.1963, 0], ["Sr", "1g", 0.5, 0, 0.5], ["Pu", "1h", 0.5, 0.5, 0.5], ["Cl", "2m", 0.2116, 0, 0.84], ["Cl", "2n", 0.2422, 0.5, 0.8124], ["Cl", "4o", 0.2604, 0.2709, 0.3177]], "relaxed_in": "r²SCAN+rVV10", "before_relaxation": {"source": "a calculated one from the Alexandria database", "space_group": "P2/m", "cell": {"a": 6.245, "b": 8.685, "c": 6.266, "beta": 94.36}, "sites": [["Li", "2i", 0, 0.1896, 0], ["Sr", "1g", 0.5, 0, 0.5], ["Pu", "1h", 0.5, 0.5, 0.5], ["Cl", "2m", 0.1942, 0, 0.8178], ["Cl", "2n", 0.2329, 0.5, 0.783], ["Cl", "4o", 0.2828, 0.273, 0.2968]]}}, "values": {"formation_energy_eV_per_atom": -2.266, "energy_above_hull_meV_per_atom": 72, "cohesive_energy_eV_per_atom": 3.88, "band_gap_eV": 1.18, "gap_is_direct": false, "least_direct_gap_eV": 1.25, "density_g_per_cm3": 3.31, "volume_Å3_per_atom": 26.34, "magnetic_order": "ferromagnetic", "kind_of_order_is_decided_in_this_method": false, "net_moment_μB_per_formula_unit": 4.0, "formation_energy_with_spin_orbit_eV_per_atom": -2.274, "band_gap_with_spin_orbit_eV": 1.06, "dimensions_of_bonding": 3, "is_polar": false, "nearest_neighbours_Å": {"Li–Cl": 2.37, "Pu–Cl": 2.54, "Sr–Cl": 2.8}, "neighbours": {"Li": "4 Cl (2 at 2.37 and 2 at 2.49 Å) [LiCl₄, with angles of 89, 100, 101 and 150°]", "Sr": "6 Cl (2 at 2.80 and 4 at 2.92 Å) [SrCl₆ octahedron, angles 74 to 106°]", "Pu": "6 Cl (2 at 2.54 and 4 at 2.64 Å) [PuCl₆ octahedron, angles 84 to 96°]", "Cl1": "2 Li at 2.37 Å (91° apart) and 1 Sr at 2.80 Å", "Cl2": "1 Pu at 2.54 Å", "Cl3": "1 Li at 2.49 Å, 1 Pu at 2.64 Å and 1 Sr at 2.92 Å"}, "shortest_distances_of_other_pairs_Å": {"Li–Li": 3.38}, "lowest_mixture_of_other_formulas": [{"formula": "PuCl4", "space_group": "C2/c", "share_of_atoms": 0.417, "formation_energy_eV_per_atom": -2.151, "structure_is_by_analogy": true}, {"formula": "LiCl", "space_group": "Fm-3m", "share_of_atoms": 0.333, "formation_energy_eV_per_atom": -2.126, "structure_is_from": "the Materials Project"}, {"formula": "SrCl2", "space_group": "Pnma", "share_of_atoms": 0.25, "formation_energy_eV_per_atom": -2.932, "structure_is_by_analogy": true}], "energy_above_that_mixture_meV_per_atom": 72}, "notes_on_the_results": {"notes": ["The lowest orders that were compared lie within 1 meV per magnetic atom of each other, so in this method the crystal would order only below about 10 K, if at all, unless other pairs of spins couple more strongly.", "Through its 4 Cl, Li shares an edge with 1 Li, and corners with 4 Sr and 2 Pu. Through its 6 Cl, Sr shares edges with 2 Pu, and corners with 8 Li. Through its 6 Cl, Pu shares edges with 2 Sr, and corners with 4 Li.", "The formation energy is relative to bcc Li, fcc Sr (ferromagnetic in r²SCAN+rVV10, unlike the real metal; the moments lower that metal by about 8 meV per Sr atom), distorted δ-Pu (not its usual form, antiferromagnetic in r²SCAN+rVV10, unlike the real metal) and Cl₂ molecules.", "The SrCl₂ in the mixture lies 9 meV per atom below a measured form, which is in space group Fm-3m (COD 1541509).", "The magnetic order is undecided, since the lowest states are too close to rank with confidence.", "The band gap is indirect, from Γ to the zone-boundary point k = (0.5, 0.5, 0). Both edges of the gap belong to the majority spin. The least direct gap within one spin lies at the zone-boundary point k = (0.5, 0, 0). r²SCAN puts the filled 5f levels of plutonium too high and the empty ones too low, so the real gap may be much wider than r²SCAN's, as it was by 1.5 to 2 eV in our tests of three dioxides. Here k is in the reciprocal axes of the conventional cell.", "A run with spin–orbit coupling can settle in several states, so it was started both afresh and from the saved density of a run without the coupling. The start from the density gives the values with the coupling, since it ended 14 meV per Pu atom below the fresh start, which had a gap of 1.24 eV. These starts can't rule out a still lower state. Each run that read the density was on the DFT code, and its time includes a repeat of the run that saved it."]}, "run_times": {"relaxation_and_ground_state": ["The learned potential PET-OMat, first guess at the structure, which DFT may not use (12 atoms): 9 s on 4 vCPUs (AMD EPYC).", "r²SCAN+rVV10 single point, 4 runs (12 atoms, spin-polarised): from 47 s to 75 s (both of those: 24 k-points, light settings) on 4 vCPUs (Intel Xeon), summing to 4.1 min.", "r²SCAN+rVV10 single point, 10 runs (spin-polarised): from 17 s (24 atoms, 12 k-points, light settings) to 94 s (24 atoms, 72 k-points) on 16 vCPUs (Intel Xeon), summing to 6.2 min.", "r²SCAN+rVV10 relaxation (12 atoms, 36 k-points, spin-polarised, 19 steps): 7.1 min on 16 vCPUs (Intel Xeon).", "r²SCAN+rVV10 single point with band energies, 3 runs (12 atoms, spin-polarised): from 25 s (24 k-points, bands at 19 k-points) to 58 s (144 k-points, bands at 97 k-points) on 16 vCPUs (Intel Xeon), summing to 2.1 min.", "r²SCAN+rVV10+SOC single point with band energies (12 atoms, 24 k-points, bands at 19 k-points): 1.8 min on 16 vCPUs (Intel Xeon).", "r²SCAN+rVV10+SOC single point with band energies, 2 runs (12 atoms, 24 k-points): 6.0 min (bands at 19 k-points) and 48 min (with a search for the band edges over many further k-points) on 4 vCPUs (Intel Xeon).", "Together these used 8.5 vCPU-hours."]}}